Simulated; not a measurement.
{"formula": "Ni4Rh3Cu", "space_group": "I4/mmm", "property": "magnetocrystalline anisotropy and orbital moments", "method": {"name": "r²SCAN with spin–orbit coupling, in the projected form, by second variation, summed by tetrahedra, without the spins' canting", "program": "dft", "known_error": "On 20 ferromagnetic metals in our tests, given their measured structures and orders, it had the measured easy direction for 16 and the anisotropy constant within a factor of two for 10, but another order can reverse its sign. r²SCAN has no unique form for spins that can tilt. On 60 random magnets with small cells, in the DFT code but with smearing, older PAW data and coarser k-meshes, the spin–orbit part in its multicollinear form, which we trust less, differed from the projected form's by a median of 21%, and had the other sign for 6."}, "notes": ["The anisotropy field is 2K/M, the magnetic hardness is √(K/μ₀M²), and the bound on the energy product is for a coercivity as large as that field.", "The anisotropy is for 0 K, and includes the dipolar energy. We haven't tested the orbital moments against measurements.", "An element's sites are numbered as they come in the structure.", "The remaining notes are on the crystal's structure and ground state.", "r²SCAN can give a metal moments that are too large, or that the real one lacks, and can choose the wrong order."], "caution": "The crystal's structure or ground state is in some doubt; see the notes after the results.", "structure": {"cell": {"a": 3.664, "c": 14.436}, "sites": [["Ni", "8g", 0, 0.5, 0.1239], ["Rh", "2a", 0, 0, 0], ["Rh", "4e", 0, 0, 0.2524], ["Cu", "2b", 0, 0, 0.5]], "relaxed_in": "r²SCAN", "starting_structure": "a calculated one from the Alexandria database"}, "values": {"anisotropy_constant_MJ_per_m3": 2.12, "anisotropy_energy_meV_per_magnetic_atom": 0.18, "easy_axis": "c", "direction_is_clear_of_the_k_point_error": true, "anisotropy_field_T": 7.0, "magnetic_hardness_parameter": 2.15, "bound_on_the_energy_product_kJ_per_m3": 115, "spin_magnetisation_T": 0.76, "orbital_moments_μB": {"spins along c": {"Ni": 0.067, "Rh1": 0.103, "Rh2": 0.065, "Cu": 0.005}, "spins along a": {"Ni": 0.058, "Rh1": 0.079, "Rh2": 0.07, "Cu": 0.006}}}, "ground_state": {"method": "r²SCAN", "program": "dft", "energy_above_hull_meV_per_atom": 41, "magnetic_order": "ferromagnetic"}, "notes_on_the_results": {"notes": ["Spin–orbit coupling is added to the collinear state by second variation. In r²SCAN the spin moments within atomic spheres are Ni 0.95, Rh1 0.81, Rh2 0.95, Cu 0.15 μB. The magnetic atoms are taken to be those of Ni, Rh1 and Rh2.", "The easy axis is c. Spins at right angles to it, along a, cost 0.183 meV per magnetic atom more, so K = 2.12 MJ/m³, to within about 0.13 from the k-points and how they are summed.", "In meV per magnetic atom, the energy along a less that along c is made of +0.191 from spin–orbit coupling in second variation with smearing, −0.008 from removing the smearing and +0.000 from the dipolar fields between the atoms (without a sample's shape). Half the change in each element's spin–orbit energy is Ni −0.104, Rh +0.291, Cu −0.001. That splits what two elements cause together equally between them, and would add up to the first part if second order were exact.", "Orbital moments are means over a site's atoms, projected on orthogonalised (Löwdin) atomic orbitals, in second variation, and positive where parallel to the atom's spin.", "The dipolar part is summed over the spin density of the run without spin–orbit coupling. It leaves out each atom's field on itself, taking an atom to be all the points that lie nearest to it.", "In its projected form, r²SCAN sees the spin density only along the direction that is being tested, so a tilt of the spins away from that direction has no exchange field. Symmetry lets the spins cant when they lie along some of these directions. The projected form leaves out the energy of that canting, which can exceed the whole anisotropy, and reverse its sign.", "The finest k-mesh has 4,096 points. The directions' energies are summed on it by tetrahedra, which have no smearing but converge more slowly with the k-mesh. The density, the spin and orbital moments and the elements' shares have a Gaussian smearing of 0.1 eV. The PAW data and the cutoff, of 528 eV, are the defaults of the DFT code.", "The remaining notes are on the crystal's structure and ground state.", "The ground state leaves out spin–orbit coupling, which is strong on Rh, and can change or remove the moments, and with them the order and any gap."]}, "run_times": {"this_property": ["r²SCAN single point (8 atoms, 512 k-points, spin-polarised): 33 s on 4 vCPUs (Intel Xeon).", "NumPy and SciPy, dipolar sum over the spin density: 4 s on 4 vCPUs (Intel Xeon).", "r²SCAN single point with force-theorem magnetic anisotropy, continued from the converged state, 2 runs (8 atoms, 512 k-points, spin-polarised): 52 s and 3.1 min (4,096-point k-mesh for the non-self-consistent bands) on 4 vCPUs (Intel Xeon).", "Together these used 18 vCPU-minutes."]}}